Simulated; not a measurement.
{"formula": "SrLa2HfO6", "space_group": "R3", "property": "piezoelectric response", "method": {"name": "r²SCAN, from the Berry phases and stresses of strained cells, the Born charges and the vibrations at Γ, at 0 K", "program": "dft", "known_error": "In our tests of r²SCAN on three crystals like wurtzite, d₃₃ was 2 to 20% from the measured one, and a soft crystal's coefficients, or those whose electrons' and atoms' parts largely cancel, can be much further off."}, "notes": ["The coefficients are the independent ones of one domain, in Voigt's notation, with x along a and y in the plane of a and b. e is for a held strain, and d for a free crystal. Both change sign in the inverted crystal.", "The values leave out spin–orbit coupling.", "The remaining notes are on the crystal's structure and ground state.", "The gap in r²SCAN is typically 20 to 30% too narrow, by our tests."], "caution": "Some of these results are doubtful; see the notes after them.", "values": {"largest_longitudinal_e_C_per_m2": 1.3, "largest_longitudinal_d_pC_per_N": 11.7, "largest_shear_d_pC_per_N": 10.4, "size_of_hydrostatic_d_pC_per_N": 10.4, "largest_longitudinal_g_mV_m_per_N": 61.8, "largest_thickness_coupling_k2_percent": 7.6, "largest_shear_thickness_coupling_k2_percent": 3.2, "largest_clamped_film_e31f_C_per_m2": 0.36, "largest_harvesting_figure_GPa": 0.76, "e_C_per_m2": {"e11": -0.28, "e14": -0.03, "e15": -0.38, "e22": -0.1, "e31": -0.58, "e33": -1.3}, "d_pC_per_N": {"d11": -1.9, "d14": -0.1, "d15": -7.2, "d22": -1.1, "d31": 0.6, "d33": -11.7}, "elastic_constants_GPa": {"C11": 227, "C12": 121, "C13": 68.3, "C33": 119, "C44": 48.6, "C14": 2.0, "C15": 10.1}}, "structure": {"cell": {"a": 6.019, "c": 15.192}, "sites": [["Sr", "3a", 0, 0, 0], ["La", "3a", 0, 0, 0.228], ["La", "3a", 0, 0, 0.7294], ["Hf", "3a", 0, 0, 0.5098], ["O", "9b", 0.0538, 0.3409, 0.1129], ["O", "9b", 0.0648, 0.6626, 0.2699]], "relaxed_in": "r²SCAN", "starting_structure": "a calculated one from the Alexandria database"}, "ground_state": {"method": "r²SCAN", "program": "dft", "energy_above_hull_meV_per_atom": 75, "magnetic_order": "none"}, "notes_on_the_results": {"notes": ["The longitudinal e is largest in size along c, at −1.30 C/m². Of that, +0.13 comes from the electrons with the atoms held, and −1.43 from the atoms' shifts, to which the vibration at 150 cm⁻¹ (51% La and 39% Sr, by kinetic energy) gives −0.94.", "A plate's most nearly longitudinal thickness vibration has a coupling k² of up to 7.6%, with the plate's normal along c. Along it, the static permittivity with the cell held is 19.7, and the stiffness against stretching is 119 GPa. A shear thickness vibration's k² is up to 3.2%, with the normal along (x, y, z) = (0.48, 0.63, 0.61). Its motion is along (x, y, z) = (−0.33, −0.32, 0.89), with an e of 0.52 C/m² in size and a stiffness at zero field of 49.3 GPa. The static permittivity along that normal is 18.8.", "In a film that its substrate holds in the plane, the transverse coefficient e₃₁,f, which is the charge on its faces for a stretch in the plane, is up to 0.36 C/m² in size, with the film's normal along (x, y, z) = (0.65, 0.76, 0.00). With that normal, e₃₁,f is −0.36 C/m² for a stretch along (x, y, z) = (0.76, −0.65, −0.09), against −0.07 for one across that. Of the −0.36, −0.08 comes from the electrons with the atoms held, and −0.28 from the atoms' shifts, to which the vibration at 305 cm⁻¹ (88% O, by kinetic energy) gives −0.66. The harvesting figure e₃₁,f²/ε is up to 0.76 GPa, with the normal along (x, y, z) = (0.65, 0.76, 0.00), where the film's relative permittivity is 18.7.", "In size, the largest longitudinal d is 11.7 pC/N, along c. The largest voltage coefficient g of a plate with electrodes on its faces, which is d over the free crystal's permittivity, both along its normal, is 61.8 mV m/N, along c. The largest shear coefficient of any cut is 10.4 pC/N in size, with the field along (x, y, z) = (0.49, 0.60, 0.63), and the shear in a plane that contains the field. The hydrostatic coefficient, which is the polarisation that an equal pressure on all sides gives, is 10.4 pC/N in size. For a field along the polar axis, in whichever sense gives the larger result, the least of the three principal strain coefficients is −0.6 pC/N. That is no further from zero than its error of 0.8 pC/N, so its sign isn't settled."]}, "run_times": {"this_property": ["r²SCAN DFPT Γ-point phonons, permittivity and Born charges with their ground state (10 atoms, 4×4×4 k-mesh, further k-points of its own for the field's response): 28 s on 16 vCPUs (Intel Xeon).", "r²SCAN single point with Berry-phase polarisation, 5 runs (10 atoms, 4×4×4 k-mesh): 13 to 23 s each on 4 vCPUs (Intel Xeon), summing to 97 s.", "Together these used 14 vCPU-minutes."]}}